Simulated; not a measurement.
{"film": "Mo", "face": "Mo(321)", "precursor": "Mo(CO)6", "co_reactants": ["CH3OH"], "about": "A calculated cycle of thermal atomic layer deposition (ALD), in growth on one face of the film itself, so it says nothing of nucleation on another material. Its values are calculated, and use a measurement only where they say so. The precursor and the process may never have been tried, and volatility wasn't calculated. * marks an adsorbed species, (g) a gas and (s) a solid. Formulas show which atoms are joined, and no multiple bonds.", "caveat": "In rev-vdW-DF2's tests of this slab with Cl, CO and an adatom, a finer k-mesh than the energies' moved an energy of adsorption by up to 0.02 eV (0.9%), a wider cell (where the site was the same) by 0.010 eV (0.5%), and more held layers by 0.007 eV (0.4%), where the percentages are of those energies' mean size.", "series": ["Thermal ALD on Mo(321) with CH3OH, in which the metal's precursor changes", "Thermal ALD on Mo(321) from Mo(CO)6, in which the co-reactant changes", "Thermal ALD from Mo(CO)6 and CH3OH, in which the film or its face changes"], "conditions": "Mo(CO)6 at 10 Pa for 2 s, then CH3OH at 100 Pa for 10 s, each followed by 5 s in vacuum.", "method": {"slab": "The slab was cut from the crystal at rev-vdW-DF2's lattice (a = 3.149 Å), and is 8.2 Å thick, with its lowest 45% of atoms held. It has narrow (110) terraces, between close-packed steps.", "dft": "Plane-wave PAW DFT in our DFT code. Each adsorbed fragment and each step was calculated alone on a slab about 11 to 14 Å wide. Learned potentials proposed poses and paths, and rev-vdW-DF2 gave the structures and the adsorbates' harmonic vibrations. r²SCAN+rVV10, optB88-vdW and RPBE are single points on those. optB88-vdW is close kin to rev-vdW-DF2, so their agreement shows little. RPBE has no dispersion, and can leave a molecule unbound on those structures, which acts as a false barrier to its landing, so its kinetics means little for bulky precursors.", "network": "The steps were listed by rule: the loss of each ligand, the scissions of small fragments, chosen transfers of H and of ligands, and the ways to volatile products. A step outside that list may be faster. A metal complex or silane that any of our cycles doses is taken only in the pose in which it lands, even where a step makes it on the face. Some have a form that is lower by 0.2 to about 2 eV, so such a step can be far too slow. No step here joins C* to C2*, which can matter. ", "rates": "Harmonic transition-state theory, on the adsorbates' own modes less a saddle's lowest, with those under 50 cm⁻¹ raised to that, and ideal gases with their full entropy. There's no tunnelling, and equivalent paths count once. Diffusion and a molecule's landing in its adsorbed state are assumed to have no barrier. An atom joins or leaves a solid, with no barrier, as a bare adatom. On a flat face a lone one usually lies well above the solid, so the last ligand may leave more easily at a real step or island. A metal atom can also do so with one of the face's O, as at a kink, and in a further run with one halogen. Either can give etching, which may or may not be real. Where DFT's layers of a compound film's own elements, or of Al or Zn, gather into islands, atoms also pass straight between those and the solids, which can speed etching as well as growth, though a step's values are a lone adatom's. Other atoms first have to leave theirs.", "simulation": "Our own mean-field rate equations, with 15 sites a nm² and nothing fitted to measurements, ran from the clean face for up to 100 cycles. Residues can go on building up for thousands, so even a growth that isn't marked as still changing may later fall, or stop. By-products never return, one with a metal, Si or B but no C or H leaves no faster than its vapour pressure in that functional allows (where it isn't also a reactant, and the calculated solids and 100 Pa of O2 can make it up; RPBE's is often many powers of ten above the others', and can give false etching), and the face keeps its structure. In a cycle, residues stay on top and block the face, and a solid that their chemical potentials favour is only noted. The precursor was also run by itself, on the steps that all its cycles on this face share, and once more with its metal's carbides, nitrides, oxides and phosphides free to grow and one atomic layer of the film within reach. Any carbon of its own can also become graphite, with no barrier, in a third such run, and in no other. In those three its own O, and its N except on a nitride, are crowded as its other fragments are. No other solid has a surface of its own, so the model can miss the growth of an oxide that ends a real window. The cycles ended sooner only where they repeated exactly, or were very slow to integrate. Any others are marked as still changing if their deposit varied by over 5% plus 0.005 atoms a nm² in the last 30, unless they swing. A swing's mean can depend on the time steps. Bare foreign adatoms that are under 1e-20 a site name no solid, unless the face also holds islands of them, or bare carbon chains.", "crowding": "A fragment's binding weakens as in DFT's layers of it, or of one with the same two or more atoms other than H, and steeply beyond the densest, which a small cell can make too sharp for a large ligand. Any other, and NH3, is raised by the layer's spreading pressure times its van der Waals footprint, and if it's volatile by at most its binding. Any attraction in DFT's layers is left out, unless single atoms gather into islands. A gas with a calculated vapour pressure counts as volatile above 1e-4 Pa, a sharp switch that can itself start or stop the growth. Only this cycle's own layers lend their curves, so another cycle on this face may crowd the same fragment differently. A molecule that may lie on top of the layer takes almost no room, so one that evaporates slowly can pile up past a layer. A metal complex's saddle is raised as its reactants are, and any other by the mean of its two sides. There are no hydrogen bonds between unlike species, so NH3 and H2O are hindered too much. In 5678 of our rev-vdW-DF2 calculations of a fragment or a saddle in a layer of another, made after this rule was chosen, the mean rise was 0.52 eV, and 0.80 eV by this rule, whose mean error was 0.50 eV (77% of the rises' mean size). 40% of those layers were of O, CO, Cl or F, and 75% on pure metals. A full layer can jam, since a step's products need their whole size in it, which can give a false lack of growth. Growth can be very sensitive to those sizes: making one residue 7% smaller cut one cycle's a hundredfold, and giving fragments that differ only in H their own sizes, in place of one, moved some onsets by over 200 K, in several functionals alike. The model also assumes that H crowds only H, that bare metal atoms crowd only each other, that a co-reactant's own O, N, halogen, Si, B, Al or Zn species crowd only each other (but for O beside a halide or oxide precursor), and that all the rest crowd each other. In DFT's layers those groups do crowd each other. The assumption stands in for a real layer's defects and for reactions on top of it, so the groups' amounts can add up to more than a real face holds. One further run has a single group."}, "checks_against_measurements": ["This model missed our pass mark against published processes (70% of each outcome right, and temperatures within 50 K, better than guessing their median and 75% in order). So did an earlier version, whose cases guided its changes. It ran at its own doses, on flat faces, and is fitted to no case, but wasn't built blind to any. Growth counted, self-limited or not, at any temperature that the paper tried, unless one foreign solid stayed favoured. The figures are rev-vdW-DF2's. Its new cases are too few for a pass. Of 6 processes that grew the metal, it grew it in 3, but all of those are just old cases with one more dose. In 6 that grew an oxide or a nitride, it grew no metal, but nothing else either. For 7 precursors, its temperatures of decomposition were a mean 219 K from the published ones (42% of the absolute temperature; +162 K with its sign), or 120 K (23%; +40 K) if their carbon can become graphite, against 85 K for guessing their median. Many of the published ones are only upper bounds, and one is disputed. On the old cases, which are no test of the changes, it grew the metal in 19 of the 24 that did (RPBE in 4, and rev-vdW-DF2 in 2 if every adsorbate crowds every other), and wrongly in 3 of the 11 that didn't. It was off by 78 K (16%; +58 K) in 18 lowest reported temperatures of growth, against 47 K for guessing, and by 267 K (50%; +255 K) in 8 of decomposition, or 126 K (24%; +37 K) with graphite, against 86 K. Temperatures outside 50 to 650 °C count as those ends, and without graphite 9 of the 15 precursors didn't decompose below 650 °C. Most of the processes that grew the metal burn the ligands of Ru, Rh or Ir, and none confirms the model's growth from a chloride, or of a silicide or an aluminide.", "Against the tabulated enthalpies of 26 whole reactions of 12 precursors (halides, carbonyls and RuO₄), for each molecule of precursor, the mean absolute error was 1.57 eV (47% of the mean size) in rev-vdW-DF2, 1.59 (47%) in r²SCAN+rVV10, 1.94 (57%) in optB88-vdW and 1.76 (52%) in RPBE. Every one was too far uphill in every method, so the methods' spread doesn't show this error. VASP repeated three of them in all but RPBE, and was a further 0.05 to 0.36 eV uphill (2% to 13% of the error). In rev-vdW-DF2, 93 differences between them of over 0.3 eV (5.1 on average) were 15% off, and 95% had the right sign. So rev-vdW-DF2 missed our pass mark (0.5 eV and 15%). For 3 that burn two precursors' ligands, the mean absolute error was 5.53 eV (8.9% of the mean size) in rev-vdW-DF2, 4.46 (7.1%) in r²SCAN+rVV10, 5.67 (9.1%) in optB88-vdW and 4.88 (7.8%) in RPBE. So rev-vdW-DF2 missed our pass mark (the same).", "Against 15 barriers of small molecules on Ru, Rh, Ir and NiAl, derived from measurements (three are those of functionals that match molecular beams, one of them RPBE), the mean absolute error was 0.41 eV (46% of the mean size) in rev-vdW-DF2, 0.50 (55%) in r²SCAN+rVV10, 0.35 (39%) in optB88-vdW and 0.16 (18%) in RPBE. On average rev-vdW-DF2 put the 7 from the gas 0.56 eV (77%) too low, the 5 splittings on the surface 0.29 eV (31%) too low and the 3 recombinations 0.28 eV (22%) too high. In rev-vdW-DF2, 29 differences between them of over 0.2 eV (0.87 on average) were 58% off, and 86% had the right sign. So rev-vdW-DF2 missed our pass mark (0.2 eV and 25%, with differences under 50% off and 85% right in sign). RPBE met it. Trends between faces are barely tested. No measured case had a halogen, a precursor or a large ligand, or was on Mo or a silicide.", "Against 9 binding energies of H, O and small molecules on Ru, Rh and Ir, derived from measurements, the mean absolute error was 0.33 eV (29% of the mean size) in rev-vdW-DF2, 0.49 (43%) in r²SCAN+rVV10, 0.33 (29%) in optB88-vdW and 0.29 (25%) in RPBE. In rev-vdW-DF2, all of them were too strong. RPBE's error is mostly that of NH₃ and two alkanes, which it binds too weakly or not at all. In rev-vdW-DF2, 7 differences between them of over 0.2 eV (0.61 on average) were 25% off, and 100% had the right sign. So rev-vdW-DF2 missed our pass mark (0.2 eV and 25%, with differences under 50% off and 85% right in sign). Trends between faces are barely tested. No measured case had a halogen, a precursor or a large ligand, or was on Mo or a compound."], "this_network": {"fragments": 39, "steps": {"with a saddle": 58, "with no saddle on their lowest proposed path": 2}, "layers": 10}, "how_steps_are_given": "Each functional's list is the reaction energy and the barrier (electronic, in eV), and log10 of the rate constant per second at 200, 300 and 400 °C. All are for the bare face, and count from reactants that lie apart, so crowding changes them. A rate is the constant times each reactant's coverage, and a landing's is for one site at its dose's pressure. The bonds and the prefactor are rev-vdW-DF2's, and the prefactor goes with the electronic barrier at 300 °C. The lists of fastest steps rank only scissions, chosen transfers and desorption, and not additions or most other reverse steps, which may be faster.", "cycle": {"simulation": "rev-vdW-DF2's at 350 °C", "outcome": "unlimited growth, with solid C favoured", "its last cycle's balance for each Mo atom, to two figures, without traces but with side reactions, which an endless supply of gas can make huge": "Mo(CO)6(g) + 3 CH3OH(g) → Mo(s) + 0.77 HCHO(g) + 8.2 CO(g) + 5.2 H2(g)", "route": "One closed route along that cycle's net flows, for one unit of Mo. Others run beside it, so its net reaction needn't be the balance. On balance this route takes up no CH3OH.", "net": {"reaction": "Mo(CO)6(g) → Mo(s) + 6 CO(g)", "electronic energy, and free energy at 200, 300 and 400 °C with each gas at 1 bar, in eV": {"rev-vdW-DF2": [5.08, 1.32, 0.61, -0.1], "r²SCAN+rVV10": [5.26, 1.5, 0.79, 0.09], "optB88-vdW": [5.06, 1.31, 0.59, -0.11], "RPBE": [4.55, 0.79, 0.07, -0.63]}, "agreement": "The functionals agree on the sign at 300 °C, where they differ by up to 0.72 eV, or 140% of its mean size.", "by_other_methods": {"about": "Enthalpy at 298 K, partly from measurement. The gases and the solid's free atoms are in each method, in Gaussians, with rev-vdW-DF2's vibrations. The atoms condense by their elements' measured enthalpies of sublimation (CRC Handbook, 2000), and a compound forms from its elements in rev-vdW-DF2. It has no spin–orbit coupling, whose lowering of a heavy atom would put deposition further downhill. No rate or simulation uses it. Against the tabulated enthalpies of 12 reductions of gaseous halides and oxides by H₂, the mean absolute error was 0.46 eV (20% of the mean size) in ωB97M-V, 0.55 (23%) in ωB97M(2) and 0.35 (15%) in CCSD(T). So ωB97M-V missed our pass mark (0.5 eV and 15%). On the 26 reactions by which the slabs' methods were checked, the mean absolute error was 0.72 eV (21% of the mean size) in ωB97M-V, 0.85 (25%) in ωB97M(2) and 0.32 (9.4%) in CCSD(T). On the 3 that burn ligands, the mean absolute error was 1.68 eV (2.7% of the mean size) in ωB97M-V, 1.68 (2.7%) in ωB97M(2) and 0.32 (2.1%) in CCSD(T) (on the 1 that gave a value). No scored case had Rh or Ir.", "enthalpy_at_25_°C_eV": {"CCSD(T)": 2.57, "ωB97M-V": 2.15, "ωB97M(2)": 3.05}}}, "doses": [{"dose": "Mo(CO)6", "sum": "Mo(CO)6(g) → Mo(s) + 6 CO(g)", "steps": [{"step": "Mo(CO)6(g) → Mo(CO)6*", "rev-vdW-DF2": [-5.35, 0.0, 3.7, 3.7, 3.6], "r²SCAN+rVV10": [-5.97, 0.0, 3.7, 3.7, 3.6], "optB88-vdW": [-4.94, 0.0, 3.7, 3.7, 3.6], "RPBE": [-2.4, 0.0, 3.7, 3.7, 3.6]}, {"step": "Mo(CO)6* → Mo(CO)5* + CO*", "rev-vdW-DF2": [-1.11, 0.02, 12.4, 12.5, 12.5], "r²SCAN+rVV10": [-1.24, 0.0, 12.7, 12.7, 12.7], "optB88-vdW": [-0.99, 0.02, 12.4, 12.4, 12.5], "RPBE": [-0.91, 0.01, 12.5, 12.5, 12.5], "bonds_at_the_saddle": "Mo–C 2.39 Å", "log10_prefactor": 12.6}, {"step": "Mo(CO)5* → Mo(CO)4* + CO*", "rev-vdW-DF2": [-1.05, 0.18, 10.7, 11.1, 11.4], "r²SCAN+rVV10": [-1.3, 0.07, 11.9, 12.1, 12.2], "optB88-vdW": [-1.03, 0.1, 11.6, 11.9, 12.0], "RPBE": [-1.04, 0.0, 13.0, 13.1, 13.1], "bonds_at_the_saddle": "Mo–C 2.71 Å", "log10_prefactor": 12.7}, {"step": "Mo(CO)4* → Mo(CO)3* + CO*", "rev-vdW-DF2": [-0.54, 0.51, 6.9, 7.8, 8.5], "r²SCAN+rVV10": [0.49, 7.1, 8.0, 8.6], "optB88-vdW": [-0.45, 0.56, 6.4, 7.4, 8.1], "RPBE": [-0.28, 0.71, 4.8, 6.1, 7.0], "bonds_at_the_saddle": "Mo–C 2.82 Å", "log10_prefactor": 12.3}, {"step": "Mo(CO)3* → Mo(CO)2* + CO*", "rev-vdW-DF2": [-0.2, 0.42, 8.6, 9.4, 9.9], "r²SCAN+rVV10": [-0.15, 0.44, 8.3, 9.2, 9.8], "optB88-vdW": [-0.19, 0.4, 8.8, 9.5, 10.1], "RPBE": [-0.29, 0.35, 9.3, 10.0, 10.4], "bonds_at_the_saddle": "Mo–C 3.01 Å", "log10_prefactor": 13.0}, {"step": "Mo(CO)2* → Mo(CO)* + CO*", "rev-vdW-DF2": [0.27, 5.7, 6.9, 7.8], "r²SCAN+rVV10": [0.29, 0.67, 5.5, 6.8, 7.6], "optB88-vdW": [0.29, 0.62, 6.0, 7.2, 8.0], "RPBE": [0.34, 0.6, 6.2, 7.3, 8.1], "bonds_at_the_saddle": "Mo–C 2.92 Å", "log10_prefactor": 12.6}, {"step": "Mo(CO)* → Mo* + CO*", "rev-vdW-DF2": [0.22, 0.49, 8.0, 9.0, 9.7], "r²SCAN+rVV10": [0.35, 0.66, 6.2, 7.5, 8.4], "optB88-vdW": [0.16, 0.35, 9.5, 10.2, 10.7], "RPBE": [0.07, 0.07, 12.4, 12.6, 12.8], "bonds_at_the_saddle": "Mo–C 2.79 Å", "log10_prefactor": 13.3}, {"step": "CO* → CO(g)", "times": "6", "rev-vdW-DF2": [2.23, 2.23, -7.3, -3.2, -0.4], "r²SCAN+rVV10": [2.42, 2.42, -9.3, -4.9, -1.8], "optB88-vdW": [2.12, 2.12, -6.1, -2.3, 0.4], "RPBE": [1.59, 1.59, -0.5, 2.4, 4.4], "log10_prefactor": 16.4}, {"step": "Mo* → Mo(s)", "reaction_energy_eV": {"rev-vdW-DF2": -0.52, "r²SCAN+rVV10": -0.58, "optB88-vdW": -0.5, "RPBE": -0.5}}]}]}, "competing_reactions": {"fastest_steps_of_each_reactant_and_ligand": {"Mo(CO)6*": [{"step": "Mo(CO)6* → Mo(CO)5* + CO*", "values": "as above"}, {"step": "Mo(CO)6* → Mo(CO)6(g)", "rev-vdW-DF2": [5.35, 5.35, -37.9, -27.8, -20.7], "r²SCAN+rVV10": [5.97, 5.97, -44.5, -33.2, -25.3], "optB88-vdW": [4.94, 4.94, -33.5, -24.2, -17.7], "RPBE": [2.4, 2.4, -6.5, -1.9, 1.3], "log10_prefactor": 19.3}], "CH3OH*": [{"step": "CH3OH* → CH3O* + H*", "rev-vdW-DF2": [-1.73, 0.3, 11.7, 11.9, 12.1], "r²SCAN+rVV10": [-1.87, 0.37, 11.0, 11.3, 11.6], "optB88-vdW": [-1.78, 0.32, 11.5, 11.8, 12.0], "RPBE": [-1.7, 0.43, 10.3, 10.8, 11.2], "bonds_at_the_saddle": "O–H 1.30 Å", "log10_prefactor": 14.6}, {"step": "CH3OH* → CH3* + OH*", "rev-vdW-DF2": [-2.3, 0.79, 6.3, 7.7, 8.6], "r²SCAN+rVV10": [-2.55, 0.77, 6.6, 7.8, 8.8], "optB88-vdW": [-2.31, 0.72, 7.0, 8.2, 9.1], "RPBE": [-2.26, 0.74, 6.8, 8.1, 9.0], "bonds_at_the_saddle": "C–O 2.04 Å", "log10_prefactor": 14.6}, {"step": "CH3OH* → CH2OH* + H*", "rev-vdW-DF2": [-0.6, 0.67, 6.7, 7.6, 8.3], "r²SCAN+rVV10": [-0.74, 0.69, 6.4, 7.4, 8.1], "optB88-vdW": [-0.57, 0.75, 5.8, 6.9, 7.7], "RPBE": [-0.54, 0.83, 4.9, 6.1, 7.0], "bonds_at_the_saddle": "C–H 1.49 Å", "log10_prefactor": 13.5}, {"step": "CH3OH* → CH3OH(g)", "rev-vdW-DF2": [1.04, 1.04, 5.8, 7.6, 8.8], "r²SCAN+rVV10": [1.2, 1.2, 4.1, 6.2, 7.6], "optB88-vdW": [1.05, 1.05, 5.7, 7.5, 8.7], "RPBE": [0.45, 0.45, 12.0, 12.7, 13.1], "log10_prefactor": 16.7}], "CO*": [{"step": "CO* → C* + O*", "rev-vdW-DF2": [-1.35, 0.55, 7.0, 7.9, 8.6], "r²SCAN+rVV10": [-1.5, 0.56, 6.8, 7.8, 8.5], "optB88-vdW": [-1.36, 0.54, 7.1, 8.0, 8.7], "RPBE": [-1.21, 0.62, 6.2, 7.3, 8.1], "bonds_at_the_saddle": "C–O 1.81 Å", "log10_prefactor": 12.8}, {"step": "CO* → CO(g)", "values": "as above"}]}, "the_precursor_alone": {"about": "One dose and purge of the precursor on the clean face at 400 °C, in rev-vdW-DF2's simulation.", "gases_given_off_less_taken_up_per_nm2": {"CO(g)": 16000, "Mo(CO)6(g)": -2700, "CO2(g)": 0.024}, "left_on_each_nm2": {"O*": 5.4, "C*": 4.0, "C2*": 0.72}, "one_of_its_routes": "Mo(CO)6(g) → Mo(s) + 6 CO(g)", "steps": [{"step": "Mo(CO)6(g) → Mo(CO)6*", "values": "as above"}, {"step": "Mo(CO)6* → Mo(CO)5* + CO*", "values": "as above"}, {"step": "Mo(CO)5* → Mo(CO)4* + CO*", "values": "as above"}, {"step": "Mo(CO)4* → Mo(CO)3* + CO*", "values": "as above"}, {"step": "Mo(CO)3* → Mo(CO)2* + CO*", "values": "as above"}, {"step": "Mo(CO)2* → Mo(CO)* + CO*", "values": "as above"}, {"step": "Mo(CO)* → Mo* + CO*", "values": "as above"}, {"step": "CO* → CO(g)", "times": "6", "values": "as above"}, {"step": "Mo* → Mo(s)", "values": "as above"}]}, "by_thermodynamics": {"about": "Each reactant's most favourable overall reaction by itself or with the film, whatever its rate, among the calculated solids and this network's gases, by rev-vdW-DF2's free energy at 300 °C.", "Mo(CO)6": {"reaction": "14 Mo(s) + Mo(CO)6(g) → 6 Mo2C(s) + 3 MoO2(s)", "electronic energy, and free energy at 200, 300 and 400 °C with each gas at 1 bar, in eV": {"rev-vdW-DF2": [-12.88, -11.18, -10.78, -10.4], "r²SCAN+rVV10": [-13.41, -11.72, -11.31, -10.93], "optB88-vdW": [-13.02, -11.33, -10.93, -10.54], "RPBE": [-7.84, -6.15, -5.75, -5.36]}, "agreement": "The functionals agree on the sign at 300 °C, where they differ by up to 5.56 eV, or 57% of its mean size."}, "CH3OH": {"reaction": "5/2 Mo(s) + CH3OH(g) → Mo2C(s) + 1/2 MoO2(s) + 2 H2(g)", "electronic energy, and free energy at 200, 300 and 400 °C with each gas at 1 bar, in eV": {"rev-vdW-DF2": [-1.41, -2.13, -2.19, -2.26], "r²SCAN+rVV10": [-1.32, -2.03, -2.09, -2.16], "optB88-vdW": [-1.53, -2.25, -2.31, -2.38], "RPBE": [-0.63, -1.35, -1.41, -1.48]}, "agreement": "The functionals agree on the sign at 300 °C, where they differ by up to 0.90 eV, or 45% of its mean size."}}, "decomposition_in_the_gas": {"method": "Single points in Gaussian bases in our DFT code, on PBE0-D3(BJ) structures, for the single steps that a search with the learned potential OrbMol-v2 found likeliest. Saddles have transition-state theory's rates, and bonds that break without one a ceiling, from rejoining at every collision. The rates are for 10 Pa of the vapour in 100 Pa of N2, and are forward ones alone, so less is lost where the products rejoin. Surfaces, chains and routes of several steps aren't counted, and can be far faster. Against 5 measured rates of silanes' and aluminium alkyls' eliminations at high pressure, the rates were off by a mean factor of 18.1 in ωB97M-V, 19.8 in PBE0-D3(BJ) and 86.0 in r²SCAN-D4. As free-energy barriers, in ωB97M-V, 8 differences between them of over 0.2 eV (0.68 on average) were 29% off, and 100% had the right sign. So ωB97M-V missed our pass mark (tenfold, with differences under 50% off and 85% right in sign). No transition metal's rate was checked, nor the slowing at low pressure. These rates aren't in the simulation.", "Mo(CO)6": {"fastest_at_400_°C": "Mo(CO)6 → Mo(CO)5 + CO", "log10 of a ceiling on the calculated channels' forward rate per second at 200, 300 and 400 °C": {"ωB97M-V": [1.6, 4.4, 5.6], "PBE0-D3(BJ)": [0.0, 3.2, 5.1], "r²SCAN-D4": [0.0, 3.2, 5.1], "ωB97M(2)": [0.3, 3.5, 5.2], "CCSD(T)": [1.2, 4.1, 5.5]}}, "CH3OH": {"fastest_at_400_°C": "CH3OH → CH3 + OH", "log10 of a ceiling on the calculated channels' forward rate per second at 200, 300 and 400 °C": {"ωB97M-V": [-27.2, -20.1, -15.0], "PBE0-D3(BJ)": [-26.3, -19.3, -14.4], "r²SCAN-D4": [-24.5, -17.9, -13.2], "ωB97M(2)": [-27.5, -20.3, -15.2], "CCSD(T)": [-26.8, -19.7, -14.8]}}}}, "simulated_growth": {"about": "Simulated every 25 °C. Growth is the metal's atoms a nm² in the last cycle, and counts from 0.15. It's unlimited, as in chemical vapour deposition, if it's over 30 or if a dose of the precursor by itself still deposits over a quarter as much after 200 to 1,900 s of it, on the shared steps, which lack any traps or routes that this cycle's add. That deposit may then still be changing, by tenfold or more. What one reactant deposits otherwise is named at about that share, and etching is a net loss of the metal. Such rates assume an endless supply of gas. Self-limited growth needn't be saturated, since the cycle may clear the residues that stop a reactant by itself. A window is where growth is self-limited, the metal's share of the deposit is within 9 at.% of the film's, the precursor doesn't go on depositing with its residues, and no foreign solid is named. One is named only if it's favoured at the end of every dose (in unlimited growth, of the precursor's), among the elements and the incomplete set of compounds, nearly all binary, that were calculated. The face also has to hold over one atom a nm² of each of its foreign elements, even if only in whole ligands, so a solid may be favoured within a window too. Of several, the one that gains most for each of its atoms is named, though another may be more stable. All four functionals put every checked deposition from a halide, a carbonyl or RuO4 too far uphill, by about half of its enthalpy's mean size, so a lack of growth, or etching, may be false even where they agree.", "doubt": "In the model all sites are alike, and each fragment and top has the best place that was found, so on this face every site can act as the step's edge, and the terraces have no paths of their own. The precursor's carbon has no sink in the model's main runs, so any that stays shuts the face, and limits the growth by assumption. A lack of deposition by the precursor alone, or a window's upper end, is therefore no sign that it's stable. In the other limit, if its carbon can also become graphite with no barrier, which may be too easy, the precursor alone first goes on depositing at 100 °C in rev-vdW-DF2. Only bare C atoms and chains become graphite, so any other fragments can jam the face, and delay that by over 100 K. Growth counts as self-limited at 200 °C in RPBE, though it's unlimited at a lower temperature. Only thresholds tell the two apart, so it may still rise in step with the dose. At 250 °C in r²SCAN+rVV10, where no growth is given, Mo starts to deposit within 200 more cycles, though perhaps not as the pure film. A functional was run so long at one temperature at most, so growth may start late at others too. Near or below the simulated amounts of C*, DFT's layers rebuild the face or react, so their saturation is unsure, and a real face may go on reacting.", "rev-vdW-DF2": {"outcomes": {"50 to 100 °C": "no growth of Mo, with solid C favoured", "125 to 150 °C": "no growth of Mo, with solid C favoured; the precursor by itself deposits more if its residues can form Mo2C", "175 to 325 °C": "no growth of Mo, with solid C favoured", "350 to 650 °C": "unlimited growth, with solid C favoured"}, "°C": [100, 150, 200, 250, 300, 350, 400], "Mo in a cycle": [0, 0, 0, 0, 0.02, 1.2, 130], "Mo from the precursor alone, with no sink for its carbon": [0.24, 1.0, 1.3, 24, 130, 520, 1500], "the same if its residues can form solids": [0.24, 2.9, 0.42, 0.23, 0.17, 0.13, 0.099], "Mo from the precursor alone, if its residues can form solids, and its carbon graphite, with no barrier": [0.24, 2.9, 0.42, 0.23, 0.17, 0.13, 0.099], "still_changing_in_the_last_cycle": "500 to 650 °C", "C left in broken ligands by its first dose": [1.9, 5.9, 6.0, 6.3, 6.0, 5.8, 5.4], "at_325_°C_where_the_cycles_give_no_growth": {"left_on_each_nm2": {"O*": 13, "C2*": 6.0, "C*": 1.4}, "most_limiting_step": "C* + O* → CO*, in the dose and purge of CH3OH. Its barrier on the bare face is 1.90 eV. Made ten times faster both ways, it raises the growth a few cycles later from 0.07 to 6.5, the most of 19 tried that pile up no residue. Over the last 20 of 200 more cycles the mean growth is 6.5 with that haste, and 0.07 without."}}, "r²SCAN+rVV10": {"outcomes": {"50 to 125 °C": "no growth of Mo, with solid C favoured", "150 to 250 °C": "no growth of Mo, with solid C favoured; the precursor by itself deposits more if its residues can form Mo2C", "275 to 650 °C": "unlimited growth, with solid C favoured"}, "°C": [100, 150, 200, 250, 300, 350, 400], "Mo in a cycle": [0.02, 0, 0, 0.072, 8.4, 11, 50], "Mo from the precursor alone, with no sink for its carbon": [0.009, 0.44, 0.4, 2.2, 38, 220, 730], "the same if its residues can form solids": [0.0077, 1.3, 14, 12, 3.7, 1.3, 0.57], "Mo from the precursor alone, if its residues can form solids, and its carbon graphite, with no barrier": [0.0077, 1.3, 14, 12, 3.7, 1.3, 0.57], "still_changing_in_the_last_cycle": "250 to 275 and 500 to 650 °C", "C left in broken ligands by its first dose": [1.4, 2.5, 5.7, 5.8, 6.4, 6.3, 6.1], "at_250_°C_where_the_cycles_give_no_growth": {"left_on_each_nm2": {"O*": 14, "C2*": 6.1, "H*": 2.0, "C*": 1.4}, "Mo in a cycle, as the mean of the last 20 of 200 more": 3.9, "most_limiting_step": "2 C* → C2*, in the dose and purge of CH3OH. Its barrier on the bare face is 1.40 eV. Made ten times faster both ways, it raises the growth a few cycles later from 0.13 to 2.1, the most of 13 tried that pile up no residue. Over the last 20 of 200 more cycles the mean growth is 21 with that haste, and 3.9 without."}}, "optB88-vdW": {"outcomes": {"50 to 75 °C": "no growth of Mo, with solid C favoured", "100 °C": "no growth of Mo, with solid C favoured; the precursor by itself deposits more if its residues can form MoO2", "125 to 275 °C": "no growth of Mo, with solid C favoured; the precursor by itself deposits more if its residues can form Mo2C", "300 to 350 °C": "no growth of Mo, with solid C favoured", "375 to 650 °C": "unlimited growth, with solid C favoured"}, "°C": [100, 150, 200, 250, 300, 350, 400], "Mo in a cycle": [0, 0, 0, 0, 0, 0.017, 95], "Mo from the precursor alone, with no sink for its carbon": [0.2, 0.27, 0.37, 10, 74, 300, 1300], "the same if its residues can form solids": [1.7, 35, 630, 320, 73, 20, 7.2], "Mo from the precursor alone, if its residues can form solids, and its carbon graphite, with no barrier": [1.7, 35, 630, 320, 73, 20, 7.2], "still_changing_in_the_last_cycle": "500 to 625 °C", "C left in broken ligands by its first dose": [2.2, 5.7, 6.4, 6.1, 5.9, 5.9, 5.3], "at_350_°C_where_the_cycles_give_no_growth": {"left_on_each_nm2": {"O*": 13, "C2*": 6.0, "C*": 1.2}, "most_limiting_step": "C* + O* → CO*, in the dose and purge of CH3OH. Its barrier on the bare face is 1.90 eV. Made ten times faster both ways, it raises the growth a few cycles later from 0.017 to 11, the most of 20 tried that pile up no residue. Over the last 20 of 200 more cycles the mean growth is 11 with that haste, and 0.017 without."}}, "RPBE": {"outcomes": {"50 to 75 °C": "no growth of Mo, with solid Mo2C favoured; the precursor by itself deposits more if its residues can form Mo2C", "100 to 175 °C": "unlimited growth, with solid C favoured; the precursor by itself deposits more if its residues can form Mo2C", "200 °C": "self-limited growth, with solid C favoured; the precursor by itself deposits more if its residues can form Mo2C", "225 °C": "unlimited growth, with solid C favoured", "250 to 650 °C": "unlimited growth, with solid Mo2C favoured"}, "°C": [100, 150, 200, 250, 300, 350, 400], "Mo in a cycle": [0.37, 0.26, 6.7, 33, 180, 490, 800], "Mo from the precursor alone, with no sink for its carbon": [12, 1.1, 1.1, 13, 98, 250, 370], "the same if its residues can form solids": [140, 7.6, 4.2, 2.7, 2.0, 1.6, 1.7], "Mo from the precursor alone, if its residues can form solids, and its carbon graphite, with no barrier": [140, 7.6, 4.2, 2.7, 2.0, 1.6, 1.7], "still_changing_in_the_last_cycle": "75 to 150, 225 and 375 to 575 °C", "earlier_cycles_that_did_grow_where_the_last_doesn't,_if_ten_or_more": {"75 °C": 19}, "C left in broken ligands by its first dose": [3.9, 3.8, 5.0, 4.9, 4.8, 4.5, 3.7], "at_75_°C_where_the_cycles_give_no_growth": {"left_on_each_nm2": {"O*": 9.1, "C*": 9.0, "H*": 1.5}, "most_limiting_step": "Mo(CO)2* → Mo(CO)* + CO*, in the dose and purge of Mo(CO)6. Its barrier on the bare face is 0.60 eV. Made ten times faster both ways, it raises the growth a few cycles later from 0.097 to 0.63, the most of 7 tried that pile up no residue. Over the last 20 of 200 more cycles the mean growth is 0.37 with that haste, and 0.066 without."}}, "rev-vdW-DF2, if every adsorbate crowds every other": {"50 to 75 °C": "no growth of Mo, with solid C favoured", "100 °C": "unlimited growth, with solid C favoured", "125 to 150 °C": "unlimited growth, with solid C favoured; the precursor by itself deposits more if its residues can form Mo2C", "175 to 650 °C": "unlimited growth, with solid C favoured"}}, "one_simulated_cycle": {"about": "Cycle 6 of rev-vdW-DF2's simulation at 350 °C, on each nm². Only the largest amounts are given.", "doses": [{"dose": "Mo(CO)6", "gases_given_off_less_taken_up": {"CO(g)": 7.4, "Mo(CO)6(g)": -1.2}, "left_after_its_purge": {"O*": 13, "C2*": 5.5, "C*": 1.9}}, {"dose": "CH3OH", "gases_given_off_less_taken_up": {"H2(g)": 6.1, "CH3OH(g)": -3.5, "CO(g)": 2.3, "HCHO(g)": 0.92}, "left_after_its_purge": {"O*": 13, "C2*": 5.8, "C*": 1.6}}]}, "simulated_window_up_to_400_°C": {"rev-vdW-DF2": "none", "r²SCAN+rVV10": "none", "optB88-vdW": "none", "RPBE": "none", "agreement": "No functional has one.", "rev-vdW-DF2, if every adsorbate crowds every other": "none", "self-limited growth, without the window's other conditions": {"rev-vdW-DF2": "none", "r²SCAN+rVV10": "none", "optB88-vdW": "none", "RPBE": "200 °C"}}}